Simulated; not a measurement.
{"formula": "Sn4Sb2AsSe", "space_group": "Fmm2", "property": "Mössbauer parameters", "of": {"nucleus": "119Sn"}, "method": {"name": "r²SCAN+rVV10", "program": "dft", "known_error": "In our tests its isomer shifts missed 27 measured ones by 0.12 mm/s on average, and its splittings were typically a quarter off, and too large for tin(II)."}, "notes": ["The parameters are for atoms at rest. Velocities are for the γ ray of 23.87 keV. The splitting has the sign of eQVzz, for the excited level's tabulated quadrupole moment Q of −132 mb (Stone, IAEA, INDC(NDS)-0833, 2021). A site's number counts its element's sites in the structure's order.", "The isomer shift is against CaSnO₃ or SnO₂, from the density at the nucleus by a straight line that is fitted to the measured shifts of 27 sites. How well it ranks similar crystals hasn't been tested.", "Spin–orbit coupling is left out, which can move the gradients at and beside Sn and Sb. In our tests it moved some heavy elements' by next to nothing, and Bi's in Bi₂Se₃ by over half."], "values": {"sites": {"Sn1": {"isomer_shift_mm_per_s": 2.63, "quadrupole_splitting_mm_per_s": -0.94, "Vzz_1e21_V_per_m2": 11.4, "asymmetry": 0.05, "Vzz_axis": "along b (along its bonds to As and Se)"}, "Sn2": {"isomer_shift_mm_per_s": 2.81, "quadrupole_splitting_mm_per_s": -0.93, "Vzz_1e21_V_per_m2": 11.0, "asymmetry": 0.33, "Vzz_axis": "towards a neighbouring Se"}}, "mean_isomer_shift_mm_per_s": 2.72}, "structure": {"cell": {"a": 8.398, "b": 11.981, "c": 8.64}, "sites": [["Sn", "8c", 0, 0.236, 0], ["Sn", "8d", 0.25, 0, 0.2136], ["Sb", "8b", 0.25, 0.25, 0.2571], ["As", "4a", 0, 0, 0.9993], ["Se", "4a", 0, 0, 0.5049]], "relaxed_in": "r²SCAN+rVV10", "starting_structure": "a calculated one from the Alexandria database"}, "ground_state": {"method": "r²SCAN+rVV10", "program": "dft", "energy_above_hull_meV_per_atom": 36, "magnetic_order": "none"}, "notes_on_the_results": {"notes": ["By Löwdin's projections, Sn1's valence shell holds 1.61 s and 2.22 p electrons, of which the p orbital along the axis of Vzz holds 0.66 electrons, and the two across it 0.78 each on average; Sn2's valence shell holds 1.67 s and 2.09 p electrons, of which the p orbital along the axis of Vzz holds 0.61 electrons, and the two across it 0.74 each on average. These counts move charge from anions to cations, so they compare only between sites with like neighbours, and to about 0.03 electron. In our tests an imbalance of under 0.2 electron followed the gradient poorly. In a few test crystals an s electron was worth about +3.6 mm/s of shift, and a p electron −0.4."]}, "run_times": {"this_property": ["r²SCAN+rVV10 single point with electric field gradients, 2 runs (8 atoms): 14 s (972 k-points) and 43 s (2,025 k-points) on 16 vCPUs.", "r²SCAN+rVV10 single point (8 atoms, 432 k-points): 16 s on 16 vCPUs (Intel Xeon).", "Together these used 19 vCPU-minutes."]}}